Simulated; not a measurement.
{"formula": "Rb2PuO2Cl4", "space_group": "C2/m", "property": "phonon spectrum", "method": {"name": "harmonic phonons by finite displacements in r²SCAN+rVV10", "program": "The DFT code for the forces and phonopy 4.13 for the interpolation, with our own scripts for the force constants and sums", "known_error": "Our tests against measurement had no spectrum whose electrons changed their state."}, "notes": ["Wavevectors q are in the reciprocal axes of the conventional cell.", "The vibrations are calculated without spin–orbit coupling, which can shift them with such heavy atoms.", "We haven't tested the vibrations of any compound of Np, Pu, Am or Cm against measurement.", "The remaining notes are on the crystal's structure and ground state.", "A partly filled 5f shell has several states in r²SCAN, and a calculation can end in one that is up to 0.1 eV per atom above the lowest, with another gap and another ranking of the magnetic orders.", "r²SCAN puts the filled 5f levels of plutonium too high and the empty ones too low, so the real gap may be much wider than r²SCAN's, as it was by 1.5 to 2 eV in our tests of three dioxides.", "r²SCAN+rVV10 can choose the wrong magnetic order, or give one to a crystal that really has none."], "caution": "Some of these results are doubtful; see the notes after them.", "structure": {"cell": {"a": 11.221, "b": 7.511, "c": 5.533, "beta": 98.17}, "sites": [["Rb", "4i", 0.3407, 0, 0.695], ["Pu", "2a", 0, 0, 0], ["O", "4i", 0.1174, 0, 0.2428], ["Cl", "8j", 0.1079, 0.2582, 0.7826]], "relaxed_in": "r²SCAN+rVV10", "starting_structure": "a measured one from the Crystallography Open Database"}, "values": {"has_imaginary_modes": null, "highest_frequency_cm-1": null, "mean_frequency_cm-1": null, "zero_point_energy_meV_per_atom": null, "vibrational_entropy_J_per_K_mol_atoms": null, "isochoric_heat_capacity_J_per_K_mol_atoms": null}, "ground_state": {"method": "r²SCAN+rVV10", "program": "dft", "energy_above_hull_meV_per_atom": 0, "magnetic_order": "antiferromagnetic"}, "notes_on_the_results": {"notes": ["The spectrum isn't settled, since shifts of the atoms by about 0.003 Å changed the energy or the moments by more than harmonic forces allow.", "So the following numbers, which the forces give all the same, don't count as values. They may be far off, and show neither that the crystal is stable nor that it would distort. They were found by frozen waves at 6 distinct wavevectors, interpolated by phonopy from a superlattice that is at least 11 Å across. The lowest mode is 245i cm⁻¹ at the zone-boundary point q = (1, 0, 0).", "At Γ the optical modes are at 51, 64, 66, 66, 67, 75, 80, 96, 113, 118, 119, 121, 125, 137, 152, 203, 222, 236, 245, 258, 300, 304, 834 and 947 cm⁻¹. That is without the field of a longitudinal wave, with which the highest is 965 cm⁻¹. No mode elsewhere is higher.", "On the zone's boundary, where a wave doubles the cell, the lowest mode at each point is 245i cm⁻¹ at q = (1, 0, 0), 202i cm⁻¹ at q = (0, 0, 1/2), 69i cm⁻¹ at q = (1/2, 1/2, 0), 37i cm⁻¹ at q = (1, 0, 1/2) and 37 cm⁻¹ at q = (1/2, 1/2, 1/2).", "With every imaginary mode, which is 6.2% of all, taken as a real one of the same size, the sums over the zone give a mean frequency of 194 cm⁻¹, a zero-point energy of 36.2 meV per atom, and at 298 K an entropy of 38.6 and a heat capacity of 22.4 J/(K·mol of atoms). The lowest gap in the spectrum runs from 426 to 834 cm⁻¹.", "The remaining notes are on the crystal's structure and ground state.", "The ground state's moments on plutonium are the spins alone, without the orbital moments that spin–orbit coupling brings. The real moments on plutonium, and their order, may be quite different, or they may vanish."]}, "run_times": {"this_property": ["r²SCAN+rVV10 single point, 76 runs (spin-polarised): from 2.5 min (18 atoms, 48 k-points) to 41 min (36 atoms, 24 k-points) on 16 vCPUs (AMD EPYC), summing to 17 h.", "PBEsol+U single point, 4 runs (18 atoms, spin-polarised): from 11 s (16 k-points, light settings) to 40 s (24 k-points) on 4 vCPUs (AMD EPYC), summing to 87 s.", "PBEsol+U single point, 2 runs (18 atoms, spin-polarised): 24 s (96 k-points) and 51 s (24 k-points) on 16 vCPUs (AMD EPYC).", "PBEsol+U search for the lowest filling of the orbitals, 2 runs (18 atoms, spin-polarised, light settings): 12 s (2×2×2 k-mesh) and 4.8 min (9 k-points) on 4 vCPUs (AMD EPYC).", "PBEsol+U relaxation, 2 runs (18 atoms, 24 k-points, spin-polarised): 17 s (2 steps) and 51 s (8 steps) on 16 vCPUs (AMD EPYC).", "PBEsol+U single point with band energies, 2 runs (18 atoms, 96 k-points, spin-polarised): 27 s (bands at 65 k-points) and 27 s (bands at 48 k-points) on 16 vCPUs (AMD EPYC).", "PBEsol+U DFPT permittivity and Born charges with their ground state (18 atoms, 32 k-points, 64-point k-mesh for the field's response in a reduced basis, spin-polarised): 3.9 min on 16 vCPUs (AMD EPYC).", "phonopy, phonon spectrum and thermal properties from given force constants (9 atoms): 3 s on 4 vCPUs (Intel Xeon).", "Together these used 276 vCPU-hours."]}}